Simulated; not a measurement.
{"reaction": "[Ni(H₂O)₆]²⁺ + C₅H₇NO₄²⁻ ⇌ [Ni(C₅H₇NO₄)(H₂O)₃] + 3 H₂O", "what": "Binding of C₅H₇NO₄²⁻, to give Ni(II) with 1 × L-glutamate, at a net charge of 0", "ligand": {"name": "L-glutamate", "as_a_neutral_molecule": "C₅H₉NO₄", "SMILES_without_its_movable_protons,_and_with_its_donors_numbered": "[NH2:1][C@@H](CCC([O-:4])=[O:5])C([O-:2])=[O:3]"}, "about": "An equilibrium in water at 25 °C and infinite dilution, of the sort that decides what wet etches, cleans and polishes dissolve and keep in solution. A complex here has one central atom, and is given in its lowest form found, with whatever number of bound waters that has. Ions and ligands are crossed to fill series, so many of these species would really precipitate, polymerise or react further, or form too slowly to be seen, and none of that is considered.", "series": ["Binding of C₅H₇NO₄²⁻, to give M(II) with 1 × L-glutamate, at a net charge of 0", "Binding of L, with a charge of −2, to give Ni(II) with 1 × L, at a net charge of 0", "Binding of C₅H₇NO₄²⁻, to give Ni(II) with n × L-glutamate, at a net charge of +2 − 2n"], "method": {"solvent": "There are two models of the water, both inside a continuum. The fuller one gives each solute 12 explicit outer waters, beyond any that are bound to its centre. The other has no outer waters. The continuum has no hydrogen bonds, and hydrates small or highly charged ions too weakly, so without outer waters a reaction that neutralises charge is often too favourable by many powers of ten.", "structures": "The learned potential OrbMol-v2, with a cheap continuum and corrections from DFT, searched the number of bound waters, the donors, the protons' places, the shape and the conformation. The lowest forms were then relaxed in B3LYP-D4 by PySCF, in C-PCM water with SMD's radii, with def2-SVP on H to F, def2-TZVP on heavier atoms (less the main groups' f functions), and diffuse functions on N, chalcogens and halogens. They were ranked by their free energy in ωB97M-V, the main method, less 8 kJ/mol for each bound water, which is our estimate of its gain from outer waters. The lowest was given outer waters, as were any close second and any likely form with one or two more bound waters, which may last only among outer ones. The lowest of those was then taken, by that method and the potential's vibrations, or by DFT's own where those were in doubt. It's used in every method. The model with no outer waters uses the form from which that cluster was begun, which needn't be its own lowest. Except under its clusters, a species is described below as it is with no outer waters.", "outer_waters": "The learned potential searched about 250 arrangements of the outer waters on that form, and B3LYP-D4 relaxed the whole of the likeliest cluster in which the solute keeps its protons and ligands. Its vibrations are from one-sided differences of DFT's forces, less the potential's estimate of their anharmonic error. A solute X has the chemical potential of X(H₂O)₁₂, less that of (H₂O)₁₂ at a twelfth of the liquid's concentration. One minimum so stands for the liquid's many arrangements. Bound waters may come off as it relaxes, which leaves more than 12 outer ones, and those further ones are subtracted at water's own chemical potential. The solute's conformation isn't searched again among the waters, so it may keep an inner hydrogen bond that they would really open. A free ligand, or an ion with only water's ligands, usually has the mean of two or three independent searches. Any CCSD(T) value with outer waters is ωB97M-V's, plus what CCSD(T) changes in the reaction without them, in which each proton is for this counted as H₃O⁺ less H₂O. There is none if a species has another form among the waters.", "free_energies": "All methods share the terms for nuclear motion: a rigid rotor with B3LYP-D4's unscaled harmonic vibrations, from differences of its forces, with Grimme's free-rotor entropy for modes under about 100 cm⁻¹. Small imaginary wavenumbers, which waters' nearly free turns often give, count as real. The terms include the spin's multiplicity and the symmetry number, which for a complex and its clusters is that of its donors on the nearest ideal polyhedron, halved if it's chiral and its ligand isn't. A linear complex has the whole molecule's, if that is larger. Other forms, conformers and orbital degeneracy aren't counted. Solutes are at 1 mol/L, and water is the pure liquid.", "energies": "Final energies are single points by PySCF, in the def2-TZVPD basis with density fitting, in SMD's continuum of water at 25 °C, with SMD18's radii for Br and I and at least 2 Å for each metal. Elements past Kr have def2's scalar-relativistic core potentials, and there is no other relativity, no spin–orbit coupling and no counterpoise correction. The second continuum is C-PCM, with 1.2 times the van der Waals radii (1.32 Å for H, and at least 2.4 Å for metals) and no surface tensions. The values in a vacuum are on the same structures. There most ions with two or more negative charges don't bind their last electrons, which only the basis holds in. Open shells are unrestricted. Several fillings of the centre's open shell were tried where its levels lie close. ", "water": "With outer waters, a water molecule's chemical potential is the step from (H₂O)₁₂ to (H₂O)₁₃, by the means of about 16 searches of each. Without them, it's that of one molecule in the continuum, at 55.34 mol/L.", "properties": "Charges, spins and Wiberg's bond orders are of ωB97M-V's orbitals in SMD, in intrinsic atomic orbitals that are built on the free atoms' Hartree–Fock orbitals. The frontier levels are that calculation's too, where the lowest empty one is often a diffuse state, and the dipole is about the centre of mass.", "tests": "Of 464 species that were searched again with twice the starts, 13 came out over 14 kJ/mol lower with outer waters, which is 2.5 powers of ten in a constant, and 13 as much higher. The largest fall was 25 kJ/mol. Of 925 searches of outer waters on ions that had several, 1 ended over 25 kJ/mol above their middle one, or the lower of two. Such a stray is left out, but wouldn't be noticed in a complex with a ligand, which nearly always has only one. In 189 reactions with no outer waters, ωB97M-V/def2-QZVPPD was 2.9 kJ/mol from the main method on average (4.2% of their free energies' mean size). In 189 reactions with no outer waters, ωB97M-V by Psi4 was 0.9 kJ/mol from the main method on average (1.3% of their free energies' mean size).", "runs": "The runs below include those on rival forms, whose warnings needn't apply to the forms that are used."}, "results": [{"model": "with 12 outer waters", "equation": "[Ni(H₂O)₆]²⁺ + C₅H₇NO₄²⁻ ⇌ [Ni(C₅H₇NO₄)(H₂O)₃] + 3 H₂O", "known_error": "Against 553 binding constants that were measured, or follow from measured constants, ωB97M-V's values with 12 outer waters were 2.5 powers of ten off on average (50% of their mean size), with a mean error of +1.8. The other methods' average misses were: PBE0-D3(BJ) 3.3, r²SCAN-D4 2.9, CCSD(T) 2.5 (on 131). Between like-charged cases that differ only in the ion or the ligand, the 2741 changes were off by 67% of their measured mean size, and 92% of the 1754 of a power of ten or more had the right sign. Within one oxidation state, the 2708 changes were off by 67% of their measured mean size, and 92% of the 1736 of a power of ten or more had the right sign. The check of ωB97M-V, whose marks were 2 powers of ten, 50% and 85%, was missed. For the 172 with a ligand that we class, like this one, as binding by two donors, the mean error was +2.3, with a standard deviation of 1.8. For the 77 with this case's charges, the mean error was +2.1, with a standard deviation of 2.1. For the 43 with this ion, the mean error was +3.4, with a standard deviation of 2.5. For the 4 with this ligand, the mean error was +2.7.", "scatter": "Independent searches of one solute's outer waters scatter by about 6 kJ/mol, which here is a standard deviation of about 1.3 in the value.", "log₁₀ K of binding": {"ωB97M-V": 9.5, "PBE0-D3(BJ)": 11.7, "r²SCAN-D4": 10.3}, "agreement": "The 3 methods agree in sign, and span 2.2, or 23% of ωB97M-V's value. They share the structures and the model of the water, whose errors aren't in that spread."}, {"model": "with no outer waters", "equation": "[Ni(H₂O)₆]²⁺ + C₅H₇NO₄²⁻ ⇌ [Ni(C₅H₇NO₄)(H₂O)₃] + 3 H₂O", "known_error": "Against 553 binding constants that were measured, or follow from measured constants, ωB97M-V's values with no outer waters were 9.3 powers of ten off on average (185% of their mean size), with a mean error of +9.3. The other methods' average misses were: PBE0-D3(BJ) 10.0, r²SCAN-D4 10.1, LC-ωPBE-D3(BJ) 10.4, CCSD(T) 9.1 (on 188). Between like-charged cases that differ only in the ion or the ligand, the 2741 changes were off by 121% of their measured mean size, and 93% of the 1754 of a power of ten or more had the right sign. Within one oxidation state, the 2708 changes were off by 120% of their measured mean size, and 93% of the 1736 of a power of ten or more had the right sign. The check of ωB97M-V, whose marks were 2 powers of ten, 50% and 85%, was missed. For the 172 with a ligand that we class, like this one, as binding by two donors, the mean error was +9.8, with a standard deviation of 4.6. For the 77 with this case's charges, the mean error was +10.2, with a standard deviation of 3.4. For the 43 with this ion, the mean error was +9.3, with a standard deviation of 5.4. For the 4 with this ligand, the mean error was +13.5.", "log₁₀ K of binding": {"ωB97M-V": 21.9, "PBE0-D3(BJ)": 22.8, "r²SCAN-D4": 22.6, "LC-ωPBE-D3(BJ)": 24.1}, "agreement": "The 4 methods agree in sign, and span 2.2, or 10% of ωB97M-V's value. They share the structures and the model of the water, whose errors aren't in that spread.", "in_another_continuum": {"ωB97M-V in C-PCM": 29.5}}], "free_energy's_parts_kJ_per_mol": {"ωB97M-V energy in a vacuum": -1550.6, "ωB97M-V SMD solvation": 1463.3, "B3LYP-D4 nuclear motion, with spin and symmetry": -37.4, "total with no outer waters": -124.7, "ωB97M-V change to the model with outer waters": 70.3, "total with 12 outer waters": -54.4}, "species": [{"species": "[Ni(H₂O)₆]²⁺", "spin": "triplet", "spins_tried": ["triplet"], "ωB97M-V_⟨S²⟩": 2.003, "coordination_number": 6, "shape": "octahedral", "bonds_to_the_centre": [{"donor": "H₂O", "B3LYP-D4_lengths_Å": [2.083, 2.084, 2.085, 2.086, 2.086, 2.088], "ωB97M-V_bond_orders": [0.17, 0.17, 0.17, 0.17, 0.17, 0.16]}], "ωB97M-V_charges_e": {"Ni": 1.42, "H₂O, on average": 0.1}, "ωB97M-V_spin_on_the_centre": 1.78, "most_positive_proton": {"on": "O", "ωB97M-V_charge_e": 0.436, "B3LYP-D4_bond_length_Å": 0.972}, "ωB97M-V_levels_eV": {"highest filled": -11.33, "lowest empty": 0.349}, "ωB97M-V_dipole_D": 3.65, "ωB97M-V_SMD_solvation_energy_kJ_per_mol": -916.6, "B3LYP-D4_zero_point_energy_kJ_per_mol": 390.5, "B3LYP-D4_symmetric_stretch_of_the_bonds_to_the_centre_cm⁻¹": 361, "symmetry_number": 24, "searched": {"relaxations by the learned potential": 264, "constitutions ranked by DFT": 7, "forms that DFT began to relax": 5}, "its_clusters_with_outer_waters": [{"hydrogen_bonds_given_to_the_outer_waters": 12, "hydrogen_bonds_taken_from_them": 6, "ωB97M-V_charge_on_them_e": 0.51, "B3LYP-D4_bonds_to_the_centre_Å": {"H₂O": [2.1, 2.103, 2.104, 2.112, 2.113, 2.114]}, "ωB97M-V_chemical_potential_less_that_with_no_outer_waters_kJ_per_mol": -19.2}, {"hydrogen_bonds_given_to_the_outer_waters": 12, "hydrogen_bonds_taken_from_them": 5, "ωB97M-V_charge_on_them_e": 0.55, "B3LYP-D4_bonds_to_the_centre_Å": {"H₂O": [2.098, 2.099, 2.101, 2.102, 2.119, 2.124]}, "ωB97M-V_chemical_potential_less_that_with_no_outer_waters_kJ_per_mol": -19.9}, {"hydrogen_bonds_given_to_the_outer_waters": 12, "hydrogen_bonds_taken_from_them": 5, "ωB97M-V_charge_on_them_e": 0.56, "B3LYP-D4_bonds_to_the_centre_Å": {"H₂O": [2.079, 2.094, 2.108, 2.108, 2.121, 2.14]}, "ωB97M-V_chemical_potential_less_that_with_no_outer_waters_kJ_per_mol": -19.3}]}, {"species": "C₅H₇NO₄²⁻", "spin": "singlet", "most_positive_proton": {"on": "N", "ωB97M-V_charge_e": 0.292, "B3LYP-D4_bond_length_Å": 1.022}, "ωB97M-V_most_negative_donor's_charge_e": -0.79, "ωB97M-V_levels_eV": {"highest filled": -8.97, "lowest empty": 1.193}, "ωB97M-V_dipole_D": 11.01, "ωB97M-V_SMD_solvation_energy_kJ_per_mol": -866.5, "B3LYP-D4_zero_point_energy_kJ_per_mol": 330.0, "symmetry_number": 1, "searched": {"relaxations by the learned potential": 220, "constitutions ranked by DFT": 1, "forms that DFT began to relax": 5}, "its_clusters_with_outer_waters": [{"hydrogen_bonds_given_to_the_outer_waters": 0, "hydrogen_bonds_taken_from_them": 9, "ωB97M-V_charge_on_them_e": -0.71, "ωB97M-V_chemical_potential_less_that_with_no_outer_waters_kJ_per_mol": -39.1}, {"hydrogen_bonds_given_to_the_outer_waters": 1, "hydrogen_bonds_taken_from_them": 10, "ωB97M-V_charge_on_them_e": -0.72, "ωB97M-V_chemical_potential_less_that_with_no_outer_waters_kJ_per_mol": -47.2}, {"hydrogen_bonds_given_to_the_outer_waters": 1, "hydrogen_bonds_taken_from_them": 10, "ωB97M-V_charge_on_them_e": -0.74, "ωB97M-V_chemical_potential_less_that_with_no_outer_waters_kJ_per_mol": -45.8}]}, {"species": "[Ni(C₅H₇NO₄)(H₂O)₃]", "spin": "triplet", "spins_tried": ["triplet"], "ωB97M-V_⟨S²⟩": 2.003, "coordination_number": 6, "shape": "octahedral", "opposite_each_other": ["H₂O and amine N of C₅H₇NO₄", "H₂O and carboxyl O (like atom 2) of C₅H₇NO₄", "H₂O and carboxyl O (like atom 4) of C₅H₇NO₄"], "bonds_to_the_centre": [{"donor": "carboxyl O (like atom 4) of C₅H₇NO₄", "B3LYP-D4_lengths_Å": [2.041], "ωB97M-V_bond_orders": [0.2]}, {"donor": "carboxyl O (like atom 2) of C₅H₇NO₄", "B3LYP-D4_lengths_Å": [2.047], "ωB97M-V_bond_orders": [0.2]}, {"donor": "amine N of C₅H₇NO₄", "B3LYP-D4_lengths_Å": [2.064], "ωB97M-V_bond_orders": [0.23]}, {"donor": "H₂O", "B3LYP-D4_lengths_Å": [2.127, 2.135, 2.147], "ωB97M-V_bond_orders": [0.14, 0.14, 0.14]}], "ωB97M-V_charges_e": {"Ni": 1.36, "C₅H₇NO₄": -1.6, "H₂O, on average": 0.08}, "ωB97M-V_spin_on_the_centre": 1.75, "most_positive_proton": {"on": "O", "ωB97M-V_charge_e": 0.431, "B3LYP-D4_bond_length_Å": 0.971}, "ωB97M-V_levels_eV": {"highest filled": -9.475, "lowest empty": 0.633}, "ωB97M-V_dipole_D": 15.34, "ωB97M-V_SMD_solvation_energy_kJ_per_mol": -227.3, "B3LYP-D4_zero_point_energy_kJ_per_mol": 535.5, "symmetry_number": 1, "searched": {"relaxations by the learned potential": 264, "constitutions ranked by DFT": 32, "forms that DFT began to relax": 9}, "other_forms": [{"form": "[Ni(C₅H₇NO₄)(H₂O)₄]", "spin": "triplet", "shape": "octahedral", "donors": {"amine N of C₅H₇NO₄": 1, "carboxyl O (like atom 2) of C₅H₇NO₄": 1, "H₂O": 4}, "free_energy_above_it_with_no_outer_waters_kJ_per_mol": {"ωB97M-V": 29.6, "PBE0-D3(BJ)": 26.5, "r²SCAN-D4": 25.8, "LC-ωPBE-D3(BJ)": 32.3}}], "B3LYP-D4_harmonic_wavenumbers_cm⁻¹": "30 36 61 77 88 92 112 116 130 135 136 152 171 184 220 237 254 276 297 312 326 343 431 439 447 464 470 481 529 551 568 569 607 619 718 759 797 832 893 917 956 1023 1041 1067 1119 1163 1190 1261 1317 1351 1354 1367 1417 1423 1437 1455 1574 1577 1582 1584 1596 1625 3046 3063 3080 3106 3121 3482 3552 3744 3751 3752 3821 3824 3827", "B3LYP-D4_atoms_Å": "Ni 0.000 0.000 0.000; N 0.662 1.292 1.467; C 0.540 2.670 0.946; C 1.814 3.135 0.215; C 2.109 2.526 -1.169; C 2.609 1.083 -1.170; O 1.760 0.134 -1.024; O 3.831 0.867 -1.334; C -0.662 2.759 -0.012; O -1.003 1.678 -0.606; O -1.200 3.865 -0.201; H 1.618 1.110 1.783; H 0.062 1.175 2.286; H 0.363 3.373 1.774; H 2.673 2.976 0.889; H 1.721 4.223 0.082; H 1.214 2.587 -1.807; H 2.888 3.141 -1.640; O 0.875 -1.749 0.858; O -0.786 -1.184 -1.582; O -1.747 -0.515 1.137; H 0.390 -2.569 0.671; H 1.743 -1.867 0.437; H -0.130 -1.284 -2.292; H -1.554 -0.770 -2.008; H -2.099 -1.397 0.936; H -2.471 0.098 0.927", "its_clusters_with_outer_waters": [{"hydrogen_bonds_given_to_the_outer_waters": 6, "hydrogen_bonds_taken_from_them": 8, "ωB97M-V_charge_on_them_e": -0.15, "B3LYP-D4_bonds_to_the_centre_Å": {"carboxyl O (like atom 2) of C₅H₇NO₄": [2.063], "amine N of C₅H₇NO₄": [2.075], "carboxyl O (like atom 4) of C₅H₇NO₄": [2.089], "H₂O": [2.12, 2.129, 2.138]}, "ωB97M-V_chemical_potential_less_that_with_no_outer_waters_kJ_per_mol": -20.2}], "the_first_cluster's_B3LYP-D4_atoms_Å": "Ni 0.000 0.000 0.000; N 0.709 1.417 1.340; C 0.556 2.765 0.762; C 1.820 3.240 0.020; C 2.133 2.575 -1.334; C 2.607 1.134 -1.249; O 1.756 0.198 -1.116; O 3.844 0.898 -1.330; C -0.639 2.786 -0.200; O -0.977 1.668 -0.721; O -1.178 3.878 -0.466; H 1.681 1.237 1.605; H 0.165 1.346 2.202; H 0.351 3.497 1.557; H 2.678 3.133 0.703; H 1.698 4.317 -0.165; H 1.248 2.611 -1.988; H 2.925 3.160 -1.818; O 0.936 -1.630 1.000; O -0.724 -1.364 -1.452; O -1.688 -0.501 1.214; H 0.303 -2.196 1.468; H 1.518 -2.249 0.481; H 0.040 -1.716 -1.975; H -1.393 -1.045 -2.116; H -1.945 -1.434 1.015; H -2.501 0.047 1.063; O 2.695 -3.185 -0.329; H 3.491 -2.602 -0.222; H 2.925 -4.038 0.067; O -3.224 4.240 -2.248; H -3.852 4.835 -1.812; H -2.480 4.132 -1.601; O -1.976 -3.060 0.301; H -1.541 -2.629 -0.472; H -2.845 -3.345 -0.019; O -3.878 1.073 0.882; H -3.904 1.263 -0.090; H -4.743 0.701 1.112; O 1.631 -2.064 -2.644; H 1.864 -1.203 -2.227; H 1.992 -2.703 -1.996; O -2.573 -0.581 -3.262; H -3.262 -1.255 -3.363; H -3.018 0.187 -2.826; O -1.066 0.258 3.771; H -1.575 -0.189 4.464; H -1.317 -0.187 2.928; O 5.706 2.895 -1.102; H 6.537 2.425 -0.940; H 5.029 2.180 -1.196; O 4.620 -1.304 -0.013; H 5.570 -1.444 -0.137; H 4.374 -0.523 -0.582; O -2.420 2.584 2.798; H -2.960 2.142 2.111; H -1.935 1.845 3.220; O -3.426 1.514 -1.758; H -2.489 1.577 -1.425; H -3.603 2.433 -2.061; O 3.201 -0.482 2.301; H 3.819 -0.734 1.584; H 2.358 -0.884 2.012"}], "run_times": ["a search by a learned potential (OrbMol-v2, with a cheap continuum), with single points by B3LYP-D4 in C-PCM water in PySCF, 2 runs (3 to 19 atoms): 18 to 114 s each on 8 vCPUs (AMD EPYC, Intel Xeon).", "relaxation of the likeliest forms by B3LYP-D4 in C-PCM water, in PySCF, 2 runs (17 to 19 atoms): 288 to 481 s each on 8 vCPUs (AMD EPYC).", "a search by a learned potential (OrbMol-v2, with a cheap continuum), with single points and forces by B3LYP-D4 in C-PCM water in PySCF (19 atoms): 189 s on 8 vCPUs (AMD EPYC).", "relaxation of the likeliest forms by B3LYP-D4 in C-PCM water, in PySCF (3 atoms): 17 s on 4 vCPUs (AMD EPYC).", "vibrations by B3LYP-D4 in C-PCM water, in PySCF (3 atoms): 5 s on 4 vCPUs (AMD EPYC).", "def2-TZVPD single points in PySCF, in four functionals in SMD water, and in ωB97M-V also in C-PCM and a vacuum, 9 runs (3 to 19 atoms): 11 to 470 s each on 4 vCPUs (AMD EPYC).", "vibrations by B3LYP-D4 in C-PCM water, in PySCF, 3 runs (17 to 27 atoms): 258 to 1,753 s each on 16 vCPUs (AMD EPYC, Intel Xeon).", "a search of outer waters by a learned potential (OrbMol-v2, with a cheap continuum), 7 runs (53 to 63 atoms): 602 to 1,721 s each on 32 vCPUs (AMD EPYC, Intel Xeon).", "relaxation with outer waters by B3LYP-D4 in C-PCM water, in PySCF, 6 runs (53 to 55 atoms): 729 to 1,260 s each on 16 vCPUs (AMD EPYC, Intel Xeon).", "vibrations with outer waters by B3LYP-D4 in C-PCM water, in PySCF, 20 runs (53 to 63 atoms): 1,609 to 4,218 s each on 32 vCPUs (AMD EPYC, Intel Xeon).", "def2-TZVPD single points in PySCF, in three functionals in SMD water, 6 runs (53 to 55 atoms): 1,030 to 1,486 s each on 16 vCPUs (AMD EPYC, Intel Xeon).", "a search by a learned potential (OrbMol-v2, with a cheap continuum), with single points by B3LYP-D4 in C-PCM water in PySCF (17 atoms): 163 s on 16 vCPUs (AMD EPYC).", "a search by a learned potential (OrbMol-v2, with a cheap continuum), with single points and forces by B3LYP-D4 in C-PCM water in PySCF (33 atoms): 1,131 s on 16 vCPUs (Intel Xeon).", "relaxation of the likeliest forms by B3LYP-D4 in C-PCM water, in PySCF (33 atoms): 2,155 s on 16 vCPUs (AMD EPYC).", "def2-TZVPD single points in PySCF, in four functionals in SMD water, and in ωB97M-V also in C-PCM and a vacuum, 4 runs (27 to 33 atoms): 1,170 to 2,255 s each on 8 vCPUs (AMD EPYC, Intel Xeon).", "vibrations by B3LYP-D4 in C-PCM water, in PySCF (30 atoms): 1,351 s on 32 vCPUs (AMD EPYC).", "relaxation with outer waters by B3LYP-D4 in C-PCM water, in PySCF (63 atoms): 1,803 s on 32 vCPUs (AMD EPYC).", "def2-TZVPD single points in PySCF, in three functionals in SMD water (63 atoms): 1,888 s on 32 vCPUs (AMD EPYC)."]}